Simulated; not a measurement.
{"formula": "Ti2AlN", "space_group": "R3m", "property": "surface energy and work function", "of": {"face": "(0 0 0 1)", "terminations": ["Ti, with N at 1.18 Å beneath it as cut", "Al, with Ti at 2.25 Å and N at 3.40 Å beneath it as cut"]}, "method": {"name": "r²SCAN on a slab", "program": "dft", "known_error": "In our r²SCAN tests, work functions were 0.2 eV too low on average and up to 0.7 (37 faces of 16 crystals), and five elements' mean surface energies within 21% of measurement; compounds' are untested."}, "notes": ["The surface stress is rough: in our test on one face of a metal, it went from 0.8 to 1.9 N/m with the mesh and the thickness.", "The cut breaks 39.3 Ti–Al (2.85 Å) bonds per nm², for the two new faces together.", "The slab's two sides differ, so its energy and stress are their means, and any pair of numbers is in the order of the terminations.", "The slab is bare and stoichiometric. A learned potential (PET-OMat) chose its cut and starting positions, from which r²SCAN relaxed it, with its middle held. A reconstruction may have been missed, and no other thickness was tried."], "caution": "The crystal's structure or ground state is in some doubt; see the notes after the results.", "structure": {"cell": {"a": 2.968, "c": 20.575}, "sites": [["Ti", "3a", 0, 0, 0], ["Ti", "3a", 0, 0, 0.2196], ["Al", "3a", 0, 0, 0.4425], ["N", "3a", 0, 0, 0.6105]], "relaxed_in": "r²SCAN", "starting_structure": "a calculated one from the Alexandria database", "slab": {"atoms": 8, "thickness_A": 13.7, "surface_cell": {"a": 2.97, "b": 2.97, "gamma": 120.0}}}, "values": {"mean_surface_energy_J_per_m2": 2.26, "work_function_eV": [4.78, 4.03], "mean_tensile_surface_stress_averaged_over_directions_N_per_m": 1.3, "outer_atoms_move_out_from_slab_middle_A": [{"Ti": -0.04}, {"Al": 0.0}]}, "ground_state": {"method": "r²SCAN", "program": "dft", "energy_above_hull_meV_per_atom": 25, "magnetic_order": "none"}, "notes_on_the_results": {"notes": ["Another cut of this face gives 2.37 J/m², as the mean of its two sides.", "The remaining notes are on the crystal's structure and ground state.", "The crystal lies 25 meV per atom above another structure of this formula, one from the Materials Project in space group P6_3/mmc."]}, "run_times": {"this_property": ["The learned potential PET-OMat, first guess at the structure, which DFT may not use (4 atoms): 9 s on 4 vCPUs (AMD EPYC).", "The learned potential PET-OMat, screening and relaxations of candidate slabs, 4 runs (at most 112 atoms): from 31 s (1 face) to 2.1 min (13 faces) on 16 vCPUs, summing to 4.1 min.", "r²SCAN relaxation in a fixed cell, 3 runs (24 atoms, 78 k-points, cell with vacuum): from 52 s (5 steps) to 80 s (4 steps) on 16 vCPUs (AMD EPYC), summing to 3.4 min.", "r²SCAN relaxation in a fixed cell, 2 runs (8 atoms, 169 k-points, cell with vacuum, 4 steps): 13 s each on 4 vCPUs (AMD EPYC).", "r²SCAN single point, 3 runs (24 atoms, 152 k-points, cell with vacuum): 53 to 98 s each on 16 vCPUs (AMD EPYC), summing to 3.8 min.", "r²SCAN single point, 5 runs: from 22 s (8 atoms, 361 k-points, cell with vacuum) to 77 s (4 atoms, 3,952 k-points) on 4 vCPUs (AMD EPYC), summing to 4.0 min.", "Together these used 3.3 vCPU-hours.", "These runs were for 5 cuts of its faces together."]}}